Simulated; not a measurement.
{"what": "Modifying a surface, as before an etch: added Cl, on bare Cu(110)", "coverage": "8 Cl atoms in the cell, which is 11.2 per nm², or 1 for each (1×1) cell of the unreconstructed face", "series": "The coverage changes, through 1, 2, 4, 6, 8 and 12 in the cell.", "method": "Plane-wave PAW DFT in our DFT code, with a smooth cutoff centred on 570 eV, a Γ-centred 3×5 mesh, a dipole correction, and Gaussian smearing of 0.2 eV, extrapolated to zero. Slabs and gases were relaxed in r²SCAN+rVV10. RPBE and rev-vdW-DF2 are single points on the r²SCAN+rVV10 structures and lattice, and of those only rev-vdW-DF2 has dispersion. The cell keeps the untreated lattice, so a modified layer can be strained. Energies have no zero-point, thermal or spin–orbit terms, and none is a barrier. Each slab's energy had a search for lower electronic states, spin-polarised ones included. Each gas is the lowest of a few shapes, in each functional's own lowest spin, which needn't be the measured ground state.", "starting_surface": "Cu₆₄, over 71.7 Å². The slab was cut from the bulk crystal, with 8 atomic layers. The lowest 3 are held at the bulk's places.", "search": "Basin hopping with short anneals, on the learned potentials PET-MAD-XS and PET-MAD-S (1.6), which have no spin, tried 13,723 structures, with the added atoms on the surface, in its bonds and beneath it. From the lowest, 200 more were tried on another learned potential. In at least one round the lowest there didn't count, as part of its layer had come off or stood too high. The lowest structures at a lower coverage (repeated at other sites) and with other added elements were also tried here, first on a learned potential. The surface's own atoms could move, but none was added or lost. A structure didn't count if a molecule had come off, if two like added atoms had bonded, if one lay among the held atoms, or if it stood over 6 Å above the starting top. DFT calculated 20 of them and relaxed 9, with PET-MAD-S choosing the optimiser's steps. DFT ranked them without spin, apart from the few that had a search for lower states, and then tried 17 of the others again with spin. The lowest in this cell needn't be the real surface's form, nor one that it can reach.", "known_errors": "This kind's check against measurements passed for structures, and missed for energies and levels. In r²SCAN+rVV10, 25 bond lengths of adatoms on metals, Si and Ge were off by a mean 1.3% (0.03 Å), and the commonest site was right in all 30 layers, though for I on Ni(100) the lowest structure was a rebuilt one, and not the measured overlayer. It overbound H, O, Cl and I on metals by a mean 12% of the bond to the free atom (0.41 eV in 14 cases, against a mark of 8%), and by 28% in the four with a halogen. On those 14, rev-vdW-DF2 erred by 12% and RPBE by 5%. They take the lowest calculated coverage, which can be below the measured one. In r²SCAN+rVV10, eight changes of a work function, ionisation energy or electron affinity were off by a mean 38% (0.51 eV, against a mark of 25%), and 11 of 12 measured signs were right. The largest error was 87% (2.6 eV), for O on diamond, where the search found a rebuilt layer that the real surface needn't have. Against nine measured enthalpies of reactions among main-group gases, the bare electronic energies were off by a mean 2% (0.16 eV) in r²SCAN+rVV10, 8% in RPBE, 5% in rev-vdW-DF2 and 2% in HSE06. Against four of tungsten's fluorides, which also lack spin–orbit coupling, r²SCAN+rVV10 overbound by a mean 7% (0.9 eV). Removal energies haven't been checked against measurements, and aren't etch rates. They can jump by several eV between coverages, with how well the hole heals. Of about 1,600 whose remaining atoms another calculation also reached, a fifth were over 10% lower with the rest in its lowest known form. RPBE's removal energies can be far below the others'. In one test each on Si, TiN and HfO₂, relaxing the slabs in RPBE at its own volume raised them by 1, 5 and 19% (up to 0.65 eV), which closed under a fifth of that difference. A second search, twice as hard and from another seed, ended over 0.05 eV a cell above or below the first in 3 of 78 plain overlayers, and in 33 of 76 rebuilt layers. Those 33 differed by a median 3% of the mean reaction energy (0.04 eV), and four by over 10%. On the same structures and one k-point, VASP differed from our DFT code by a mean 0.7% in both 173 reaction energies (0.01 eV) and 100 removal energies (0.03 eV). Lower structures can still have been missed. A rebuilt layer's shift of levels depends on the structure that its search ended in, which all the methods share. In 76 such layers a second search moved it by a mean 22% (0.24 eV) in r²SCAN+rVV10, and by up to 2 eV, with a change of sign. It moved 78 plain overlayers' shifts by a mean 4%, and seven of those by 0.05 to 0.5 eV.", "lowest_structure_in_r²SCAN+rVV10": "Back bonds broken in the cell: 10. Added atoms that lie beneath a neighbour: 1. Atoms other than H, N, O, S and halogens that lie over 1.2 Å from the starting places that they best match: 2 Cu (up to 3.9 Å; 1 lifted by over 1.5 Å, and at most 2.4). New bonds among the surface's own atoms: 4 Cu–Cu.", "reaction_energies_eV (negative is downhill)": [{"reaction": "1/2 Cl₂(g) → Cl(surface)", "mean_from_the_starting_surface": {"r²SCAN+rVV10": -1.99, "RPBE": -1.18, "rev-vdW-DF2": -1.68}, "methods_on_its_sign": "they agree", "mean_from_6_to_8_in_the_cell": {"r²SCAN+rVV10": -1.0, "RPBE": -0.3, "rev-vdW-DF2": -0.79}}, {"reaction": "Cl(g) → Cl(surface)", "mean_from_the_starting_surface": {"r²SCAN+rVV10": -3.3, "RPBE": -2.47, "rev-vdW-DF2": -3.1}, "methods_on_its_sign": "they agree"}, {"reaction": "HCl(g) → Cl(surface) + 1/2 H₂(g)", "mean_from_the_starting_surface": {"r²SCAN+rVV10": -1.03, "RPBE": -0.27, "rev-vdW-DF2": -0.82}, "methods_on_its_sign": "they agree"}], "taking_off_an_atom": {"about": "The energy to take one atom of the surface into the gas, alone or with ligands from within 5 Å. PET-MAD-S ranked up to 12 unlike atoms that have enough within that reach, mostly with only their own and the nearest others, and DFT relaxed what the easiest of those left behind. That had no further search, so each value is an upper bound on its reaction's energy in this cell. A lone atom was taken from a modified site. Bonds and moves are net changes, since a like atom can drop into the hole. Only these products were tried.", "from_this_surface": [{"leaves_as": "Cu(g)", "its_unpaired_electrons_in_r²SCAN+rVV10": 1, "energy_eV": {"r²SCAN+rVV10": 4.52, "RPBE": 3.05, "rev-vdW-DF2": 3.84}, "methods_on_the_sign": "they agree", "bonds_cut": {"Cu–Cu": 7, "Cu–Cl": 3}, "atoms_tried": 11, "largest_move_of_the_rest_Å": 0.22}, {"leaves_as": "CuCl(g)", "its_unpaired_electrons_in_r²SCAN+rVV10": 0, "energy_eV": {"r²SCAN+rVV10": 2.92, "RPBE": 1.55, "rev-vdW-DF2": 2.48}, "methods_on_the_sign": "they agree", "bonds_cut": {"Cu–Cu": 4, "Cu–Cl": 3}, "net_bonds_gained_by_the_rest": {"Cu–Cu": 1}, "its_ligands": "It had 1 of its 1 ligand already.", "atoms_tried": 12, "largest_move_of_the_rest_Å": 1.21}, {"leaves_as": "CuCl₂(g)", "its_unpaired_electrons_in_r²SCAN+rVV10": 1, "energy_eV": {"r²SCAN+rVV10": 1.54, "RPBE": -0.61, "rev-vdW-DF2": 1.14}, "methods_on_the_sign": "they disagree, though the two with dispersion agree", "bonds_cut": {"Cu–Cu": 7, "Cu–Cl": 9}, "net_bonds_gained_by_the_rest": {"Cu–Cu": 3}, "its_ligands": "It had 2 of its 2 ligands, but by the net change it left 2 of those behind, and took 2 from other atoms.", "atoms_tried": 12, "largest_move_of_the_rest_Å": 2.13}], "from_the_starting_surface": [{"leaves_as": "Cu(g)", "its_unpaired_electrons_in_r²SCAN+rVV10": 1, "energy_eV": {"r²SCAN+rVV10": 4.51, "RPBE": 3.31, "rev-vdW-DF2": 3.91}, "methods_on_the_sign": "they agree", "bonds_cut": {"Cu–Cu": 7}, "atoms_tried": 3, "largest_move_of_the_rest_Å": 0.06}]}, "the_modified_layer": {"about": "All in r²SCAN+rVV10, as means over each group. For the surface's own atoms, two numbers are the values before and after the modification. Bonds are judged by distance. A back bond joins two of the starting surface's atoms, other than H and terminal groups, and counts as broken once it's 25% longer or another atom has gone into it. ICOHP (more negative for a stronger covalent bond, and not a bond energy) and the bond order ICOBI come from our DFT code's own, still provisional projection, and compare only between bonds of the same elements. Bader's charges are left out where their basins are in doubt. Löwdin's depend on the projection, and show only trends.", "added_atoms": [{"atoms": "3 Cl, bonded to 3 Cu", "height_over_those_Å": 1.34, "Bader_charge_e": -0.53, "Löwdin_charge_e": -0.47, "Cl–Cu": {"length_Å": 2.331, "range_Å": [2.17, 2.47], "ICOHP_eV": -1.4, "ICOBI": 0.19}}, {"atoms": "3 Cl, bonded to 4 Cu", "height_over_those_Å": 1.3, "Bader_charge_e": -0.52, "Löwdin_charge_e": -0.44, "Cl–Cu": {"length_Å": 2.397, "range_Å": [2.28, 2.49], "ICOHP_eV": -1.07, "ICOBI": 0.14}}, {"atoms": "1 Cl, bonded to 2 Cu", "height_over_those_Å": 1.49, "Bader_charge_e": -0.53, "Löwdin_charge_e": -0.48, "Cl–Cu": {"length_Å": 2.22, "range_Å": [2.17, 2.28], "ICOHP_eV": -1.99, "ICOBI": 0.3}}, {"atoms": "1 Cl, bonded to 3 Cu, with at least one of those over 0.6 Å above it", "height_over_those_Å": 0.75, "Bader_charge_e": -0.53, "Löwdin_charge_e": -0.46, "Cl–Cu": {"length_Å": 2.33, "ICOHP_eV": -1.35, "ICOBI": 0.16}}], "lowest_and_highest_added_atom_over_the_starting_top_Å": [0.31, 3.27], "mean_distance_to_the_nearest_like_added_atom_Å": {"Cl": 3.22}, "the_surface's_atoms": [{"atoms": "5 Cu, bonded to 1 Cl of the added atoms", "rise_Å": -0.08, "Bader_charge_e": [-0.01, 0.16], "change_of_Löwdin_charge_e": 0.13, "back_bonds_an_atom": {"before": 11.0, "kept": 9.8, "broken": 1.2}, "kept_back_bonds": {"to": "Cu", "length_Å": [2.516, 2.536], "ICOHP_eV": [-0.83, -0.8], "ICOBI": [0.11, 0.109]}}, {"atoms": "3 Cu, bonded to 2 Cl of the added atoms", "rise_Å": 0.13, "Bader_charge_e": [0.0, 0.3], "change_of_Löwdin_charge_e": 0.28, "back_bonds_an_atom": {"before": 7.0, "kept": 7.0, "new": {"Cu": 1.0}}, "kept_back_bonds": {"to": "Cu", "length_Å": [2.474, 2.55], "ICOHP_eV": [-0.93, -0.79], "ICOBI": [0.142, 0.117]}}, {"atoms": "4 Cu, bonded to 3 Cl of the added atoms", "rise_Å": 0.38, "Bader_charge_e": [0.0, 0.42], "change_of_Löwdin_charge_e": 0.37, "back_bonds_an_atom": {"before": 7.0, "kept": 5.5, "broken": 1.5, "new": {"Cu": 0.8}}, "kept_back_bonds": {"to": "Cu", "length_Å": [2.473, 2.568], "ICOHP_eV": [-0.93, -0.73], "ICOBI": [0.142, 0.114]}}, {"atoms": "1 lifted Cu, bonded to 3 Cl of the added atoms", "rise_Å": 2.43, "Bader_charge_e": [0.0, 0.62], "change_of_Löwdin_charge_e": 0.53, "back_bonds_an_atom": {"before": 7.0, "kept": 2.0, "broken": 5.0, "new": {"Cu": 1.0}}, "kept_back_bonds": {"to": "Cu", "length_Å": [2.518, 2.615], "ICOHP_eV": [-1.03, -0.59], "ICOBI": [0.161, 0.107]}}], "broken_back_bonds_in_the_cell": 10}, "levels_eV": {"work_function_before_and_after": {"r²SCAN+rVV10": [4.54, 6.08], "RPBE": [4.3, 5.78], "rev-vdW-DF2": [4.73, 6.11]}, "its_change": {"r²SCAN+rVV10": 1.54, "RPBE": 1.48, "rev-vdW-DF2": 1.38}}, "other_structures": {"others_that_r²SCAN+rVV10_relaxed_to_within_0.01_to_0.2_eV_a_cell": 4, "some_with_other_sites_or_bonds (which needn't be the next lowest)": [{"r²SCAN+rVV10_energy_above_this_one_eV_a_cell": 0.11, "added_atoms": "2 Cl bonded to 2 Cu; 2 Cl bonded to 3 Cu; 2 Cl bonded to 3 Cu, with at least one of those over 0.6 Å above it; 2 Cl bonded to 4 Cu, with at least one of those over 0.6 Å above it. Broken bonds of the surface's own: 14."}, {"r²SCAN+rVV10_energy_above_this_one_eV_a_cell": 0.16, "added_atoms": "4 Cl bonded to 2 Cu; 2 Cl bonded to 3 Cu, with at least one of those over 0.6 Å above it; 2 Cl bonded to 4 Cu. Broken bonds of the surface's own: 13."}, {"r²SCAN+rVV10_energy_above_this_one_eV_a_cell": 0.29, "added_atoms": "4 Cl bonded to 2 Cu; 4 Cl bonded to 5 Cu. Broken bonds of the surface's own: 0."}]}, "structure": {"about": "Relaxed in r²SCAN+rVV10, in Cartesian Å, and without its 32 deepest atoms.", "cell": [[10.07, 0.0, 0.0], [0.0, 7.121, 0.0], [0.0, 0.0, 28.0]], "added": ["Cl 0.74 0.74 13.99", "Cl 3.68 3.51 12.95", "Cl 3.85 6.96 12.83", "Cl 9.02 3.26 12.68", "Cl 6.36 5.26 11.86", "Cl 6.26 1.76 11.82", "Cl 1.28 5.34 11.77", "Cl 8.81 0.01 11.04"], "others": ["Cu 2.49 1.70 13.15", "Cu 0.40 1.45 11.86", "Cu 2.47 3.35 10.95", "Cu 2.49 0.11 10.90", "Cu 4.91 3.56 10.89", "Cu 5.00 7.09 10.85", "Cu 7.63 3.55 10.83", "Cu 10.07 3.59 10.71", "Cu 3.75 1.76 9.56", "Cu 3.76 5.34 9.55", "Cu 6.28 5.34 9.53", "Cu 8.85 1.75 9.52", "Cu 6.29 1.77 9.52", "Cu 1.26 1.75 9.52", "Cu 1.27 5.38 9.49", "Cu 8.80 5.39 9.49", "Cu 2.52 3.55 8.34", "Cu 5.01 3.55 8.33", "Cu 7.57 3.56 8.32", "Cu 5.03 7.12 8.31", "Cu 2.53 0.01 8.31", "Cu 10.06 3.56 8.27", "Cu 7.52 0.01 8.23", "Cu 0.02 0.01 8.21", "Cu 6.29 5.33 7.05", "Cu 6.29 1.80 7.04", "Cu 1.27 5.33 7.04", "Cu 3.78 5.33 7.03", "Cu 3.78 1.78 7.03", "Cu 8.81 1.78 7.02", "Cu 1.26 1.79 7.01", "Cu 8.81 5.34 7.01"]}, "run_times": ["r²SCAN+rVV10 relaxation of the starting surface in our DFT code, with other functionals' single points (64 atoms): 1,625 s on 16 vCPUs (AMD EPYC).", "r²SCAN+rVV10 relaxations of a gas in our DFT code, with other functionals' single points, 7 runs (1 to 3 atoms): 29 to 643 s each on 8 vCPUs (AMD EPYC).", "relaxations with the treatment undone, on the learned potential PET-MAD-S (1.6): 27 s on 32 vCPUs (Intel Xeon).", "r²SCAN+rVV10 relaxations of the surfaces that products leave behind, in our DFT code, with other functionals' single points, 2 runs (63 to 71 atoms): 877 to 2,031 s each on 32 vCPUs (AMD EPYC).", "basin hopping on the learned potentials PET-MAD-XS and PET-MAD-S (1.6), 2 runs (72 atoms): 690 to 820 s each on 16 vCPUs (AMD EPYC).", "random changes to structures, with no calculation: 4 s on 4 vCPUs (AMD EPYC).", "relaxations with a learned potential, and not DFT, 3 runs (72 atoms): 1 to 36 s each on one shared H100.", "r²SCAN+rVV10 relaxations of a coverage's candidates in our DFT code, with other functionals' single points, 2 runs (72 atoms): 3,325 to 7,406 s each on 32 vCPUs (AMD EPYC, Intel Xeon)."]}